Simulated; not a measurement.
{"formula": "NiFeGaO4", "space_group": "Imma", "property": "lattice thermal conductivity", "of": {"temperature_K": 300}, "method": {"name": "the phonons' Boltzmann equation with three-phonon, four-phonon and isotope scattering but none by spins, and wave-like tunnelling between branches, on forces from r²SCAN+U", "program": "The DFT code, phono3py 4.13 and FourPhonon 1.3, with our own scripts for the force constants", "known_error": "In our test of r²SCAN near 300 K on 44 crystals that are bonded in three dimensions, it lay typically 13% above single crystals' measured values and 50% above polycrystals', and one in ten was off by a factor of 2. None of those was a metal or a magnet, or held hydrogen."}, "notes": ["The conductivity is a mean over directions, for the perfect lattice as it is at 0 K, whether or not that survives to this temperature.", "The force constants were fitted to the forces in 100 randomly displaced supercells, with Born charges found by perturbation theory with PBEsol+U, on the crystal as relaxed in that, with a U of 3.5 eV on Fe and 6.2 eV on Ni.", "The forces are those of the ferrimagnetic state that was calculated, at 0 K. Heat that the spins carry is left out, and so is their scattering of phonons. That scattering would lower the lattice's part, above all where the spins are disordered. In our test at 300 K, MnF₂, MnO and MnTe, and NiO and Fe₂O₃ with a U, came out at 0.7 to 1.4 times their measured conductivities, but Cr₂O₃ at 3.4 times.", "The strongest bonds set the cubic forces' share, which says little of a loosely held atom.", "The carriers' medians are weighted by the heat that each mode carries, and that of the free path needn't be the product of the other two. These medians follow whichever modes still carry the heat, so more scattering can raise them.", "Branches are counted from the lowest at each wavevector.", "The phonons' mesh has 630 wavevectors, and a listed mode's share of the heat is that of all its equivalent wavevectors together. The modes nearest Γ also stand for the longer waves that the mesh misses, so their shares, and those of the lowest frequencies, depend on the mesh.", "Tunnelling between branches is in the conductivity, and is left out of the shares of the heat and of the medians.", "The crystal is taken as perfectly ordered, and any mixing of its elements on one kind of site, as in a solid solution, would usually lower the conductivity, and greatly if their masses differ widely.", "An element's sites are numbered in the order in which the structure lists them.", "The heat capacity and the diffusivity too are the vibrations' alone.", "Wavevectors q are in the reciprocal axes of the conventional cell.", "The remaining notes are on the crystal's structure and ground state.", "In our tests on oxides, the gap in r²SCAN with a U missed measured ones by 0.5 eV on average, and was about as often too wide as too narrow.", "r²SCAN+U can choose the wrong magnetic order, or give one to a crystal that really has none."], "values": {"conductivity_W_per_m_K": 28, "conductivity_by_axis_W_per_m_K": {"a": 28, "b": 28, "c": 28}, "isotopically_pure_conductivity_W_per_m_K": 28, "conductivity_in_100_nm_grains_W_per_m_K": 11, "conductivity_by_axis_within_one_100_nm_grain_W_per_m_K": {"a": 11, "b": 12, "c": 11}, "frequency_below_which_heat_is_carried_in_100_nm_grains_cm-1": {"50%": 111, "90%": 275}, "percent_of_heat_by_the_lowest_three_branches_in_100_nm_grains": 69, "lattice_thermal_diffusivity_mm2_per_s": 9.1, "isochoric_heat_capacity_MJ_per_m3_K": 3.06, "heat_carriers": {"median_free_path_nm": 170, "median_speed_km_per_s": 4.0, "median_lifetime_ps": 36, "percent_of_heat_capacity_that_carries_half_the_heat": 0.52}, "frequency_below_which_heat_is_carried_cm-1": {"50%": 73, "90%": 181}, "percent_of_heat_by_frequency_cm-1": {"0 to 50": 30, "50 to 100": 39, "100 to 150": 18, "150 to 200": 4, "200 to 250": 3, "250 to 300": 2, "over 300": 3}, "percent_of_heat_by_branch": {"1": 23, "2": 39, "3": 25, "4": 1, "5": 1, "6": 2, "7 to 42": 10}, "modes_that_carry_the_most_heat": [{"branch": 3, "at": "q = (1/9, 0, 0)", "equivalent_wavevectors": 2, "frequency_cm-1": 46, "speed_km_per_s": 7.2, "lifetime_ps": 160, "percent_of_heat": 4.0}, {"branch": 2, "at": "q = (1/9, 0, 0)", "equivalent_wavevectors": 2, "frequency_cm-1": 26, "speed_km_per_s": 4.1, "lifetime_ps": 440, "percent_of_heat": 3.6}, {"branch": 2, "at": "q = (0, 1/7, 0)", "equivalent_wavevectors": 2, "frequency_cm-1": 35, "speed_km_per_s": 4.3, "lifetime_ps": 270, "percent_of_heat": 3.4}, {"branch": 2, "at": "q = (0, 0, 1/5)", "equivalent_wavevectors": 2, "frequency_cm-1": 34, "speed_km_per_s": 4.2, "lifetime_ps": 260, "percent_of_heat": 3.1}, {"branch": 2, "at": "q = (1/9, 1/7, 0)", "equivalent_wavevectors": 4, "frequency_cm-1": 43, "speed_km_per_s": 4.1, "lifetime_ps": 160, "percent_of_heat": 3.0}, {"branch": 1, "at": "q = (0, 0, 1/5)", "equivalent_wavevectors": 2, "frequency_cm-1": 33, "speed_km_per_s": 4.0, "lifetime_ps": 260, "percent_of_heat": 2.8}, {"branch": 2, "at": "q = (1/9, 1/7, 1/5)", "equivalent_wavevectors": 8, "frequency_cm-1": 53, "speed_km_per_s": 4.1, "lifetime_ps": 87, "percent_of_heat": 2.8}, {"branch": 1, "at": "q = (1/9, 1/7, 0)", "equivalent_wavevectors": 4, "frequency_cm-1": 41, "speed_km_per_s": 4.1, "lifetime_ps": 150, "percent_of_heat": 2.6}], "heat_capacity_weighted_anharmonic_linewidth_percent_of_frequency": 1.2, "cubic_forces_at_classical_thermal_displacements_percent_of_harmonic": 16, "four_phonon_percent_of_heat_carrying_phonons_scattering": 3, "tunnelling_percent_of_conductivity": 2}, "structure": {"cell": {"a": 5.858, "b": 5.9, "c": 8.32}, "sites": [["Ni", "4c", 0.25, 0.25, 0.25], ["Fe", "4e", 0, 0.25, 0.6309], ["Ga", "4a", 0, 0, 0], ["O", "8h", 0, 0.009, 0.2369], ["O", "8i", 0.231, 0.25, 0.0034]], "relaxed_in": "r²SCAN+U (U = 2.4 eV on Ni and 2.5 eV on Fe)", "starting_structure": "a calculated one from the Materials Project"}, "ground_state": {"method": "r²SCAN+U", "program": "dft", "energy_above_hull_meV_per_atom": 18, "magnetic_order": "ferrimagnetic"}, "notes_on_the_results": {"notes": ["The conductivity would be 3% higher without four-phonon scattering, and unchanged in the relaxation-time approximation.", "Our own correction for the longest sound waves, which phono3py's mesh samples poorly, gives 17% of the conductivity.", "The grains' walls are taken to scatter every phonon. The conductivity in grains includes 0.46 W/(m K) of tunnelling, which was calculated again with the walls' scattering added to the modes' widths. The values by axis within one grain include tunnelling.", "By the fitted force constants, the lowest optical mode at Γ is 150 cm⁻¹, with 71% of its kinetic energy on Ga and 22% on Ni; and the lowest mode of the waves that double the cell, at q = (1/2, 0, 1/2), is 98 cm⁻¹, with 44% of its kinetic energy on Ga, 23% on O (12% on O1 and 11% on O2), 17% on Ni and 16% on Fe. A mode can be low because its atoms are heavy, so these shares needn't show which atom is held most loosely.", "A separate calculation of its harmonic spectrum, by frozen waves, found no imaginary mode at its own wavevectors."]}, "run_times": {"this_property": ["Drawing of randomly displaced supercells: 2 s on 4 vCPUs (AMD EPYC).", "r²SCAN+U single point, 104 runs (spin-polarised): from 8 s (42 atoms, 9 k-points) to 53 s (70 atoms, 9 k-points) on 16 vCPUs, summing to 41 min.", "PBEsol+U single point, 2 runs (14 atoms, spin-polarised): 6 s (4×4×4 k-mesh) and 22 s (300 k-points) on 4 vCPUs (AMD EPYC).", "PBEsol+U relaxation (14 atoms, 4×4×4 k-mesh, spin-polarised, 5 steps): 15 s on 4 vCPUs (AMD EPYC).", "PBEsol+U single point with band energies (14 atoms, 300 k-points, bands at 94 k-points, spin-polarised): 22 s on 16 vCPUs (Intel Xeon).", "PBEsol+U single point with band energies, 2 runs (14 atoms, 300 k-points, bands at 15 k-points, spin-polarised): 16 to 24 s each on 4 vCPUs (AMD EPYC).", "PBEsol+U DFPT permittivity and Born charges with their ground state (14 atoms, 5×5×5 k-mesh, further k-points of its own for the field's response, spin-polarised): 47 s on 16 vCPUs (Intel Xeon).", "phono3py and FourPhonon, phonon Boltzmann transport with three-phonon scattering and randomly sampled four-phonon processes, after a fit of force constants to given forces (14 atoms, 630 three-phonon q-points): 4.8 min on 16 vCPUs (AMD EPYC).", "Together these used 13 vCPU-hours."]}}